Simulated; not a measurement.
{"formula": "Pd7P3", "space_group": "R-3", "property": "optical response and colour of a metal", "method": {"name": "r²SCAN", "program": "dft", "known_error": "In our tests on 21 metals, its reflectance near 633 nm missed the measured one by 4 percentage points in the median, but by 19 to 28 in copper, TiN and AuAl₂, and in an earlier test by 38 in VN."}, "notes": ["The spectrum is that of independent particles, without local fields or spin–orbit coupling. The free electrons' damping isn't calculated, but taken as 0.1 eV. The transitions between bands are smeared by 0.1 eV, and their lifetimes, which would smooth peaks and dips, are left out.", "A reflectance is a flat surface's at normal incidence, and the colour is that of its mirror reflection in daylight. They and ε are means over polarisations. The film is free-standing and has that mean ε, and the sunlight is AM1.5G. The sphere is far smaller than the wavelength, and a value for a range is a mean over photon energy.", "The lowest plasmon is taken as the first energy at which ε₁ rises through zero with an ε₂ under 2, or under 5 if that zero is sharp. The strongest peak of energy loss can lie far higher. Over 8 eV ε₁ often grazes zero, so the plasmon can be many eV wide, and another zero could have counted. Its energy hasn't been tested against measurement."], "values": {"unscreened_plasma_energy_of_free_electrons_eV": 2.94, "least_unscreened_plasma_energy_over_polarisations_eV": 2.87, "polarisation_of_plasmon_and_onset": "none, as they are those of the mean ε", "lowest_plasmon_eV": 18.44, "interband_onset_eV": null, "reflectance_percent": {"450 nm": 41, "550 nm": 49, "633 nm": 55, "650 nm": 55}, "permittivity_at_633_nm": {"ε1": -3.2, "ε2": 16}, "interband_ε2": {"0.5 eV": 71, "0.75 eV": 53, "1 eV": 41, "1.25 eV": 29, "1.5 eV": 23, "2 eV": 15, "3 eV": 9.8, "5 eV": 7.8}, "plasmonic_quality_−ε1/ε2_at_633_nm": 0.2, "colour_CIELAB": {"L*": 76, "a*": 1, "b*": 9, "C*": 9}, "sunlight_absorbed_by_an_opaque_piece_percent": 43, "daylight_through_a_10_nm_film_percent": 32, "width_of_hyperbolic_range_eV": 0.0, "absorption_of_a_small_sphere_in_water_um2_per_um3": {"400 to 700 nm": 20, "700 to 1350 nm": 5.6}, "mean_interband_ε2_from_800_to_2500_nm": 42}, "structure": {"cell": {"a": 11.983, "c": 7.127}, "sites": [["Pd", "6c", 0, 0, 0.1987], ["Pd", "18f", 0.0306, 0.2364, 0.3819], ["Pd", "18f", 0.072, 0.5735, 0.6516], ["P", "18f", 0.0089, 0.1931, 0.7177]], "relaxed_in": "r²SCAN", "starting_structure": "a measured one from the Crystallography Open Database"}, "ground_state": {"method": "r²SCAN", "program": "dft", "energy_above_hull_meV_per_atom": 5, "magnetic_order": "none"}, "notes_on_the_results": {"notes": ["The free electrons' plasma energy is 2.94 eV (2.9 across c and 3.1 along c). The mean ε₁ first rises through zero at 2.68 eV, but with an ε₂ of 10 that is too damped to count as a plasmon. The lowest zero that is sharp, or has little loss, is the plasmon at 18.44 eV.", "The mean ε₂ of the transitions between bands is already over 1 at 0.3 eV, the lowest energy that is looked at, so no onset is given. A clear window, in which it stays under 1 just above the plasmon, is looked for only where the plasmon lies under 5 eV.", "The absorption of a small sphere of it in water has no strong, clear peak between 0.5 and 5 eV, but rises to 58 μm² per μm³ by 5 eV. The sphere's plasmon needs ε₁ near −3.5 and a small ε₂.", "From 5.31 eV to 5.80 eV, ε₁ is negative for one polarisation and positive for another, and that is the widest of several such stretches. But to count as hyperbolic it has to be larger in size than ε₂ in both, and no such range is 0.05 eV wide. Within that stretch it comes nearest at 5.44 eV, where ε is −0.56 + 6.8i across c and 0.25 + 6.3i along c.", "The remaining notes are on the crystal's structure and ground state.", "The crystal's relaxation began in space group R3 with 20 atoms in the primitive cell, and ended within 0.03 Å of the higher symmetry of space group R-3."]}, "run_times": {"this_property": ["r²SCAN single point with independent-particle optics (20 atoms, 6×6×6 k-mesh, 160 empty bands): 79 min on 16 vCPUs (AMD EPYC)."]}}